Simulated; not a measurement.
{"material": "amorphous SiO₂/largely crystalline HfO₂ with an oxide layer of 50% La and 50% Lu, at 3.6×10¹⁴ cations/cm²", "family": "thinner and thicker dipole layers between amorphous silica and largely crystalline hafnia", "design": {"dopant": "Lu", "codopant": "La", "share": 50, "cations": 4}, "added_cations_1e14_per_cm2": {"La": 1.81, "Lu": 1.81}, "method": "Learned potentials made this structure. NEP89 quenched the two films, and PET-MAD relaxed them, and then, with every mass set to 25 u, melted the middle of the stack at 5000 K, held it at 3200 K for 4.5 ps, cooled it to 1400 K in 9 ps and then to 100 K, and relaxed it. r²SCAN at 500 eV (PAW, Γ point, dipole correction) then relaxed it for up to 12 steps, towards 0.12 eV/Å. Atoms tagged 0 stayed where the potentials put them, and those tagged 2 moved as one body. The undoped stacks' and crystalline oxides' values were calculated beforehand in the DFT code, with the same PAW files. A threshold shift is the vacuum step of a blank, which is the same stack with a layer of HfO₂, less this stack's. The blank's layer has as many cations as this one. What HSE06 adds to the blank is taken from a blank with eight. No cell was tested for whether bonds still join the silica to the hafnia.", "check_against_measurements": "At this dose the method failed its check. With La, Al and Y, mean shifts from the blank were 0.165 V off, where predicting no shift gives 0.166, though the three came out in the measured order. From the stack with no layer, which wasn't the check's zero, they were 0.05 V off. The measured values were interpolated or scaled from other doses, and the other elements and quantities are unchecked at this one. Measured with La alone, in other stacks: −55 mV for each 10¹⁴/cm² (Suarez-Segovia et al., IEEE Electron Device Letters), and −0.35 V from a cap of unknown dose (Sato et al., VLSI Symposium 2008). No measured shift was compared for Lu.", "limits": "There is no silicon channel, gate metal or fixed charge, and the layer was put at the interface by hand. The potentials have no explicit long-range electrostatics. PET-MAD's energies favour large dipoles more than r²SCAN's do, so it probably exaggerates differences between layers. The slab's free faces can set its gap. The melt's height is fixed by an assumed volume for each oxide, which the added thickness mostly repeats.", "note": "This is one small glass. Its step scatters from glass to glass by 0.6 to 1.2 V, depending on the layer, so only the mean of many is a prediction. A state's shares are as the DFT code divides it among the atoms, and another division would give other shares.", "zero_of_the_shifts": "The blank only adds HfO₂ to HfO₂, which should shift nothing, yet its vacuum step lies 0.21 ± 0.05 V from that of the stack with no layer, for an unknown cause. So the zero of these shifts is unsure by about that much, and those from the blank were mostly more negative than the measured ones.", "threshold_shift_of_all_cells_V": {"mean": -0.319, "standard_error": 0.07, "cells": 128, "mean_from_the_stack_with_no_layer": -0.106}, "r2SCAN": {"vacuum_step_hafnia_less_silica_eV": -0.88, "slab_gap_eV": 4.551, "highest_filled_state_shares": {"Si": 0.0, "O": 0.95, "Hf": 0.05, "Lu": 0.0, "La": 0.0}, "lowest_empty_state_shares": {"Si": 0.0, "O": 0.34, "Hf": 0.41, "Lu": 0.0, "La": 0.24}, "threshold_shift_V": -0.476, "largest_force_left_eV_per_angstrom": 0.075, "dopants": {"La": {"effective_coordination_number": 5.3, "oxygen_bond_angstrom": 2.419, "share_of_its_oxygens_on_Si": 0.5, "share_of_its_oxygens_on_Hf": 0.7}, "Lu": {"effective_coordination_number": 5.27, "oxygen_bond_angstrom": 2.196, "share_of_its_oxygens_on_Si": 0.9, "share_of_its_oxygens_on_Hf": 0.3}}, "Si_O_Si_bridges": 40, "oxygens_on_one_Si": 16, "O_O_bonds": 0}, "structure_from_the_learned_potentials": {"cell_angstrom": [10.5, 10.5, 28.0], "elements": "Si Si O O O O Si Si O Si Si Si O O Si O O O O O Si Si Si O Si Si O O Si Si O Si O O O O O Si Si O O O O O O O O O O O Si O Si O O O Si O O O Si O O O O O O O O Si Si O O O O O O O O Hf Hf O Hf Hf O O Hf O O Hf Hf O O O Hf O O O O O O O Hf O O Hf Hf Hf Hf O O Hf Hf O O O Hf Hf O O O O O O Hf O O Hf Hf O O O O Hf O O Hf O O O Hf O Hf O O Lu O O O La O La Lu O", "tags": "0101000101110111110101010110000011101111000110111011010110100001100110101222221122222221122112121212111111122221122122211121221212122111112211111111111111", "positions_angstrom": [[0.085, 1.847, 6.384], [1.056, 8.124, 9.394], [5.733, 1.923, 9.046], [1.601, 3.618, 11.59], [9.48, 2.924, 5.753], [9.494, 8.159, 6.324], [8.336, 3.964, 6.38], [9.05, 8.998, 12.168], [6.788, 7.422, 6.094], [2.693, 2.453, 11.305], [6.84, 2.148, 10.181], [1.31, 10.099, 11.789], [6.843, 3.628, 5.805], [10.182, 5.193, 12.493], [4.929, 7.614, 11.402], [3.711, 2.301, 12.542], [5.791, 6.228, 11.46], [8.499, 8.45, 10.735], [8.656, 5.58, 6.275], [9.457, 5.79, 14.908], [0.212, 9.227, 6.675], [10.494, 3.795, 11.563], [4.4, 2.756, 8.651], [7.054, 4.467, 12.947], [8.275, 7.118, 6.756], [8.77, 7.114, 9.851], [1.542, 8.934, 10.688], [4.267, 8.167, 5.312], [3.259, 9.254, 6.063], [3.869, 7.798, 8.431], [1.657, 8.867, 5.952], [5.261, 3.991, 6.066], [5.458, 4.345, 16.988], [8.173, 5.827, 10.65], [1.996, 9.724, 13.188], [4.216, 2.88, 5.441], [3.83, 7.49, 12.556], [6.356, 10.321, 12.358], [6.938, 5.093, 11.438], [3.531, 2.993, 9.994], [1.594, 2.156, 5.835], [10.28, 0.24, 6.188], [2.362, 7.375, 8.859], [4.634, 7.849, 9.829], [10.184, 10.12, 11.983], [8.092, 7.309, 8.376], [8.304, 1.73, 9.636], [1.871, 1.024, 11.175], [6.63, 3.707, 10.608], [3.715, 9.208, 7.633], [4.642, 9.627, 18.098], [5.74, 9.002, 11.692], [5.203, 6.975, 5.992], [2.557, 1.295, 16.841], [8.313, 3.641, 7.96], [5.519, 0.286, 13.642], [8.334, 1.213, 15.386], [0.012, 2.103, 7.985], [10.392, 7.017, 9.696], [4.516, 6.73, 7.431], [3.172, 1.799, 6.112], [5.078, 5.465, 5.366], [3.427, 1.845, 7.723], [9.673, 2.749, 12.434], [10.014, 3.704, 9.995], [3.462, 0.288, 5.555], [4.916, 3.97, 7.678], [3.962, 9.232, 15.094], [6.499, 1.2, 11.478], [9.313, 2.744, 8.854], [10.294, 6.415, 13.637], [0.502, 9.185, 8.293], [4.541, 2.457, 15.237], [4.437, 4.352, 20.875], [1.96, 2.597, 22.632], [4.769, 6.102, 22.686], [10.019, 2.595, 22.687], [1.96, 6.099, 22.633], [3.187, 9.581, 18.803], [9.516, 6.005, 17.148], [3.326, 9.599, 21.159], [7.209, 9.6, 22.631], [5.914, 7.848, 22.261], [0.663, 4.344, 22.262], [4.437, 0.85, 20.876], [1.909, 7.85, 20.674], [0.662, 7.846, 22.261], [0.467, 6.095, 18.707], [9.616, 2.252, 15.393], [0.665, 0.845, 22.262], [8.577, 9.598, 21.159], [8.292, 9.636, 18.885], [0.22, 4.342, 17.016], [9.689, 0.846, 20.874], [4.21, 2.664, 17.228], [7.159, 7.845, 20.674], [10.322, 0.804, 17.328], [1.96, 9.597, 22.632], [5.821, 9.624, 19.228], [7.211, 6.101, 22.634], [8.564, 10.107, 15.465], [2.624, 7.291, 16.646], [6.825, 4.372, 18.502], [5.735, 6.142, 18.657], [5.703, 2.603, 18.746], [1.63, 7.7, 18.365], [1.66, 4.36, 18.559], [3.326, 6.101, 21.16], [5.912, 0.848, 22.262], [4.768, 9.598, 22.686], [7.207, 2.597, 22.631], [3.066, 7.59, 14.43], [9.503, 9.451, 17.283], [10.02, 6.096, 22.684], [1.909, 4.348, 20.676], [7.79, 9.738, 12.891], [8.576, 2.595, 21.16], [8.576, 6.096, 21.159], [4.766, 2.602, 22.688], [5.107, 0.482, 17.319], [3.032, 2.595, 19.03], [0.668, 9.473, 18.65], [9.687, 4.344, 20.876], [8.247, 2.598, 19.068], [3.326, 2.6, 21.159], [7.159, 0.848, 20.675], [0.515, 2.646, 18.879], [5.911, 4.35, 22.263], [9.55, 2.723, 17.449], [7.156, 4.35, 20.676], [8.287, 6.146, 18.933], [1.909, 0.85, 20.674], [9.687, 7.847, 20.872], [6.879, 7.791, 18.632], [7.47, 1.992, 14.275], [3.048, 6.13, 18.98], [6.81, 0.964, 18.646], [5.153, 8.254, 17.344], [4.438, 7.85, 20.873], [10.019, 9.596, 22.686], [1.541, 0.893, 18.515], [0.02, 7.789, 16.876], [4.239, 6.026, 17.148], [2.982, 4.352, 17.039], [4.718, 6.639, 15.19], [8.842, 3.781, 14.014], [1.295, 6.763, 14.01], [8.191, 4.349, 17.016], [9.482, 7.723, 13.072], [6.192, 8.635, 15.142], [7.878, 7.826, 16.878], [3.062, 0.76, 14.568], [5.62, 2.629, 13.484], [7.714, 1.468, 16.896]]}, "structure_after_r2SCAN": {"cell_angstrom": [10.5, 10.5, 28.0], "elements": "Si Si O O O O Si Si O Si Si Si O O Si O O O O O Si Si Si O Si Si O O Si Si O Si O O O O O Si Si O O O O O O O O O O O Si O Si O O O Si O O O Si O O O O O O O O Si Si O O O O O O O O Hf Hf O Hf Hf O O Hf O O Hf Hf O O O Hf O O O O O O O Hf O O Hf Hf Hf Hf O O Hf Hf O O O Hf Hf O O O O O O Hf O O Hf Hf O O O O Hf O O Hf O O O Hf O Hf O O Lu O O O La O La Lu O", "tags": "0101000101110111110101010110000011101111000110111011010110100001100110101222221122222221122112121212111111122221122122211121221212122111112211111111111111", "positions_angstrom": [[0.085, 1.847, 6.384], [1.08, 8.148, 9.402], [5.733, 1.923, 9.046], [1.6, 3.6, 11.577], [9.48, 2.924, 5.753], [9.494, 8.159, 6.324], [8.336, 3.964, 6.38], [9.176, 9.138, 12.089], [6.788, 7.422, 6.094], [2.77, 2.522, 11.312], [6.867, 2.211, 10.135], [1.436, 10.106, 11.822], [6.843, 3.628, 5.805], [10.314, 5.319, 12.406], [5.013, 7.707, 11.338], [3.843, 2.494, 12.502], [5.788, 6.274, 11.338], [8.622, 8.594, 10.649], [8.656, 5.58, 6.275], [9.653, 6.023, 14.803], [0.212, 9.227, 6.675], [10.508, 3.878, 11.512], [4.4, 2.756, 8.651], [7.1, 4.637, 12.907], [8.275, 7.118, 6.756], [8.818, 7.197, 9.834], [1.593, 8.961, 10.69], [4.267, 8.167, 5.312], [3.259, 9.254, 6.063], [3.869, 7.798, 8.431], [1.657, 8.867, 5.952], [5.261, 3.991, 6.066], [5.778, 4.628, 16.77], [8.221, 5.936, 10.665], [2.088, 9.682, 13.235], [4.216, 2.88, 5.441], [3.934, 7.666, 12.494], [6.461, 10.389, 12.272], [6.969, 5.186, 11.381], [3.533, 3.054, 9.967], [1.594, 2.156, 5.835], [10.28, 0.24, 6.188], [2.362, 7.375, 8.859], [4.668, 7.954, 9.787], [10.315, 10.267, 11.962], [8.092, 7.309, 8.376], [8.319, 1.728, 9.621], [2.085, 1.02, 11.288], [6.684, 3.768, 10.58], [3.715, 9.208, 7.633], [4.942, 9.92, 17.958], [5.899, 9.059, 11.592], [5.203, 6.975, 5.992], [2.877, 1.574, 16.711], [8.313, 3.641, 7.96], [5.633, 0.373, 13.55], [8.699, 1.408, 15.201], [0.012, 2.103, 7.985], [10.429, 7.033, 9.693], [4.516, 6.73, 7.431], [3.172, 1.799, 6.112], [5.078, 5.465, 5.366], [3.427, 1.845, 7.723], [9.596, 2.931, 12.389], [10.031, 3.746, 9.946], [3.462, 0.288, 5.555], [4.916, 3.97, 7.678], [4.032, 9.529, 15.099], [6.551, 1.288, 11.438], [9.313, 2.744, 8.854], [10.487, 6.569, 13.502], [0.502, 9.185, 8.293], [4.767, 2.636, 15.086], [4.778, 4.65, 20.694], [2.301, 2.895, 22.452], [5.11, 6.4, 22.506], [10.36, 2.893, 22.506], [2.302, 6.398, 22.453], [3.492, 9.92, 18.662], [9.842, 6.237, 16.993], [3.667, 9.897, 20.979], [7.55, 9.899, 22.45], [6.255, 8.146, 22.08], [1.004, 4.642, 22.082], [4.778, 1.148, 20.695], [2.25, 8.148, 20.493], [1.003, 8.144, 22.08], [0.77, 6.344, 18.567], [9.898, 2.54, 15.211], [1.006, 1.143, 22.082], [8.918, 9.896, 20.979], [8.62, 9.935, 18.743], [0.543, 4.601, 16.857], [10.03, 1.144, 20.694], [4.53, 2.94, 17.053], [7.5, 8.143, 20.493], [10.702, 1.076, 17.134], [2.301, 9.895, 22.452], [6.122, 9.908, 19.09], [7.552, 6.399, 22.453], [9.097, 10.354, 15.193], [2.837, 7.489, 16.483], [7.143, 4.64, 18.301], [6.052, 6.397, 18.468], [6.045, 2.876, 18.529], [1.902, 7.953, 18.222], [1.989, 4.622, 18.391], [3.667, 6.399, 20.979], [6.253, 1.146, 22.081], [5.109, 9.896, 22.506], [7.548, 2.895, 22.451], [3.148, 7.898, 14.347], [9.796, 9.739, 17.1], [10.361, 6.394, 22.504], [2.25, 4.646, 20.496], [7.902, 9.85, 12.816], [8.917, 2.893, 20.98], [8.918, 6.394, 20.979], [5.107, 2.9, 22.507], [5.459, 0.728, 17.141], [3.369, 2.895, 18.86], [0.968, 9.736, 18.476], [10.028, 4.642, 20.695], [8.573, 2.881, 18.879], [3.668, 2.899, 20.979], [7.5, 1.146, 20.495], [0.841, 2.918, 18.724], [6.252, 4.648, 22.082], [9.891, 2.96, 17.287], [7.498, 4.648, 20.496], [8.595, 6.434, 18.717], [2.25, 1.149, 20.494], [10.029, 8.145, 20.692], [7.159, 8.077, 18.469], [7.652, 2.147, 14.233], [3.365, 6.418, 18.806], [7.144, 1.213, 18.48], [5.365, 8.5, 17.26], [4.779, 8.148, 20.692], [10.36, 9.894, 22.506], [1.862, 1.154, 18.366], [0.272, 8.041, 16.733], [4.537, 6.296, 16.974], [3.295, 4.619, 16.86], [4.952, 6.993, 15.044], [8.911, 4.062, 14.003], [1.491, 6.876, 13.868], [8.499, 4.57, 16.802], [9.663, 7.855, 12.93], [6.311, 8.912, 15.046], [8.088, 8.258, 16.71], [3.168, 1.005, 14.467], [5.827, 2.739, 13.341], [8.131, 1.56, 16.755]]}, "run_times": ["melt and quench of 2 cells with the learned potential PET-MAD, 64 runs (154 atoms): 2,233 to 4,545 s each on 4 vCPUs (AMD EPYC, Intel Xeon).", "r²SCAN relaxation, 128 runs (154 atoms): 103 to 852 s each on 16 vCPUs (AMD EPYC, Intel Xeon).", "HSE06 single point, 4 runs (154 atoms): 422 to 694 s each on 16 vCPUs (AMD EPYC)."]}